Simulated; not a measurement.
{"formula": "Ca4Te3", "space_group": "R-3m", "property": "orbital make-up of the electronic states", "method": {"name": "r²SCAN+rVV10, with Löwdin's projections of the states", "program": "our DFT code", "known_error": "In our tests on 61 crystals, our DFT code and VASP agreed within 0.05 eV on a centre and 1 point on a share nine times in ten, but another choice of orbitals often changes a share by 10 to 60% of itself, and typically moves a centre by 0.1 eV, or by 0.3 for an early metal's d and 0.7 for a metal's p."}, "notes": ["Our DFT code projects the states on free atoms' orbitals, made orthogonal by Löwdin's method, and our own script averages over energy, so counts and shares are approximate.", "A shell's centre is the mean energy of the middle 80% of its filled states, over all its element's atoms, and its marks are the means around their 10% and 90% points. Its count includes its share of the bonds, so a formally empty shell has one too.", "Energies are from the Fermi level, and states are counted down to −17 eV. A shell may have gaps between its marks, so its centre is a mean and needn't be a level. Weight in a distant band can pull a mark far out, and the centre too.", "Densities of states are of both spins, and are converged to about 5%, except beside narrow peaks and in dips. Those at the Fermi level are averaged over about 0.1 eV, so beside a steep edge they take in its tail.", "The rest of the states lies in shells that aren't named, such as most elements' outer s, or in no orbital, as between the atoms. Most metals' empty p shells aren't projected on, so their neighbours' counts and shares take in part of that weight.", "The empty d shell of Ca is projected on for the shares, and not for the counts.", "The d shell of Ca is wide enough to take in part of the neighbours' states, so its weight at the Fermi level can be too high.", "These states are calculated without spin–orbit coupling, which would split Te 5p."], "values": {"filled_shells": {"Te 5s": {"electrons_per_atom": 1.8, "centre_eV": -12.0, "lower_mark_eV": -12.3, "upper_mark_eV": -11.6}, "Te 5p": {"electrons_per_atom": 5.4, "centre_eV": -3.58, "lower_mark_eV": -4.7, "upper_mark_eV": -2.7}}, "states_at_the_fermi_level_per_eV_per_atom": 0.14, "mean_states_per_eV_per_atom_in_ranges_from_the_fermi_level": {"−1.5 to 0 eV": 0.19, "−0.3 to 0 eV": 0.14, "0 to 0.3 eV": 0.17, "0 to 1.5 eV": 0.52}, "shares_at_the_fermi_level_percent": {"Ca 3d": 70, "Te 5p": 2, "the rest": 28}, "states_at_the_fermi_level_per_eV_per_atom_of_its_element": {"Ca 3d": 0.17, "Te 5s": 0.001, "Te 5p": 0.007}}, "structure": {"cell": {"a": 4.407, "c": 43.092}, "sites": [["Ca", "6c", 0, 0, 0.1297], ["Ca", "6c", 0, 0, 0.3763], ["Te", "3a", 0, 0, 0], ["Te", "6c", 0, 0, 0.2469]], "relaxed_in": "r²SCAN+rVV10", "starting_structure": "a calculated one from the Alexandria database"}, "ground_state": {"method": "r²SCAN+rVV10", "program": "our DFT code", "energy_above_hull_meV_per_atom": 70, "magnetic_order": "none"}, "notes_on_the_results": {"notes": ["Within 1.5 eV of the Fermi level the density of states, per eV and atom and averaged over about 0.1 eV, is highest (0.82) at +1.20 eV. Within 1.5 eV of the Fermi level it is lowest (0.018) at the lower end of that range."]}, "run_times": {"this_property": ["Our DFT code, r²SCAN+rVV10 single point with density of states, 2 runs (7 atoms, 9×9×9 k-mesh, 17×17×17 k-mesh for the density of states): 30 s each on 16 vCPUs (AMD EPYC).", "Of these, the runs added for the analysis of the shells (methods run: r²SCAN+rVV10) used 8.0 vCPU-minutes.", "Of these, the runs added for the analysis of the Fermi level (methods run: r²SCAN+rVV10) used 8.0 vCPU-minutes.", "A calculation may also rest on runs that weren't added for it."]}}